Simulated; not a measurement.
{"formula": "ZnS", "space_group": "F-43m", "property": "the elastic constants, and the bulk, shear and Young's moduli", "method": {"name": "small strains, starting from the crystal as relaxed in optB86b-vdW", "program": "VASP 6.6.1", "run_in": "optB86b-vdW", "as_run": ["VASP strained the relaxed crystal, in optB86b-vdW."], "in_general": "The cell is strained slightly along each independent direction, its atoms are relaxed, and the elastic constants are read from the stresses, in the ground state's own method and magnetic order. The moduli are Hill's means for a dense polycrystal at 0 K. They say how a perfect crystal gives at first, and nothing of when it yields or breaks. Our DFT code, VASP or ABINIT gives the forces and stresses, and our own scripts fit the constants to them. Outside our DFT code they also relax the atoms, and they correct VASP's stress for its cutoff."}, "notes": ["VASP strained the relaxed crystal, in optB86b-vdW."], "structure": {"cell": {"a": 5.403}, "sites": [["Zn", "4a", 0, 0, 0], ["S", "4c", 0.25, 0.25, 0.25]], "relaxed_in": "optB86b-vdW", "starting_structure": "a measured one from the Crystallography Open Database"}, "values": {"bulk_modulus_in_GPa": 74, "shear_modulus_in_GPa": 33, "Young's_modulus_in_GPa": 86}, "notes_on_the_results": {"notes": ["Elastic constants in GPa (atoms relaxed under strains of about 1%): C₁₁ = 100, C₁₂ = 60.9, C₄₄ = 46.4.", "A polycrystal, by Hill's mean: bulk modulus 74.1 GPa, shear modulus 32.9 GPa, Young's modulus 86.1 GPa, Poisson's ratio 0.31."]}, "run_times": {"this_calculation": ["The learned potential PET-OMat, finite-difference Hessian to precondition DFT's relaxation, 2 runs (2 atoms): 11 s each on 4 vCPUs (AMD EPYC).", "VASP, optB86b-vdW relaxation in a fixed cell for the elastic constants, 2 runs (2 atoms, 432 k-points, 2 steps): 19 s to 2.0 min each on 16 vCPUs (AMD EPYC).", "Together these used 39 vCPU-minutes."]}}